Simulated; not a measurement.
{"formula": "Cr9Ru4", "space_group": "R-3m", "property": "relaxed structure and formation energy", "method": {"name": "r²SCAN", "program": "dft", "known_error": "On magnetic metals in our tests, it missed measured formation enthalpies by 0.08 eV per atom and volumes by 2% on average. Its competing phases and elements may have used any of our builds. Put on one zero, their energies agreed within 0.13 meV per atom in nine of ten, but about one magnetic run in fifty ended in another state."}, "notes": ["A learned potential took the relaxation's first steps, and DFT finished it. No distortion of lower symmetry was looked for, except any that an order of spins or orbitals brings, so the crystal may be unstable against one.", "The hull is built from a list of measured and predicted phases of these elements, in the same method. Most of those were relaxed by a learned potential and then loosely by DFT, which in a few left the potential's cell as it was.", "In our tests the cohesive energies of 22 transition metals missed by 0.4 eV per atom on average, and a compound carries its elements' errors in proportion.", "The states at the Fermi level are averaged over about 0.1 eV.", "A label such as Cr1 counts that element's sites, in the structure's order.", "The formation energy is relative to antiferromagnetic bcc Cr and hcp Ru.", "Our list of phases has no other structure of this formula, so none was compared.", "r²SCAN puts the magnetic metals Cr, Fe and Co too low in energy beside many of their compounds, so one that has been made can seem unstable, most of all where that element is among its competing phases. In our tests, the formation energies of CoSb, Co₂P, Zr₂Co, HfCo₂, FeGe, FeSi and Cr₃Si lay about 0.1 to 0.2 eV per atom above measured ones, but those of Pt's alloys with Cr or Fe (CrPt₃, FePt, FePt₃ and Fe₃Pt) lay about as far below.", "r²SCAN can give a metal moments that are too large, or that the real one lacks, and can choose the wrong order."], "caution": "Some of these results are doubtful; see the notes after them.", "values": {"formation_energy_eV_per_atom": 0.278, "energy_above_hull_meV_per_atom": 278, "cohesive_energy_eV_per_atom": 4.07, "band_gap_eV": 0.0, "states_at_fermi_level_per_eV_per_atom": 1.0, "unenhanced_sommerfeld_coefficient_mJ_per_K2_per_mol_of_atoms": 2.36, "density_g_per_cm3": 9.02, "volume_Å3_per_atom": 12.35, "magnetic_order": "antiferromagnetic", "kind_of_order_is_decided_in_this_method": true, "net_moment_μB_per_formula_unit": 0.0, "dimensions_of_bonding": 3, "is_polar": false, "nearest_neighbours_Å": {"Cr–Cr": 2.19, "Cr–Ru": 2.66}, "neighbours": {"Cr1": "6 Cr at 2.37 Å and 6 Ru at 2.73 Å [icosahedron]", "Cr2": "7 Cr (1 at 2.19 and 6 at 2.63 Å) and 7 Ru (1 at 2.70, 3 at 2.90 and 3 at 2.92 Å)", "Cr3": "7 Cr at 2.32 to 2.63 Å and 5 Ru (1 at 2.66, 1 at 2.71 and 3 at 2.76 Å) [icosahedron]", "Ru1": "12 Cr at 2.66 to 2.92 Å and 3 Ru at 2.69 Å", "Ru2": "13 Cr (1 at 2.70, 3 at 2.73 and 9 at 2.76 Å) and 3 Ru at 2.85 Å"}, "lowest_mixture_of_other_formulas": [{"formula": "Cr", "share_of_atoms": 0.692}, {"formula": "Ru", "share_of_atoms": 0.308}], "energy_above_that_mixture_meV_per_atom": 278}, "structure": {"cell": {"a": 4.662, "c": 25.582}, "sites": [["Cr", "3a", 0, 0, 0], ["Cr", "6c", 0, 0, 0.4572], ["Cr", "18h", 0.1656, 0.8344, 0.7425], ["Ru", "6c", 0, 0, 0.1676], ["Ru", "6c", 0, 0, 0.3518]], "relaxed_in": "r²SCAN", "before_relaxation": {"source": "a calculated one from the Open Quantum Materials Database", "space_group": "R-3m", "cell": {"a": 4.653, "c": 25.416}, "sites": [["Cr", "3a", 0, 0, 0], ["Cr", "6c", 0, 0, 0.4608], ["Cr", "18h", 0.1649, 0.8351, 0.7429], ["Ru", "6c", 0, 0, 0.1675], ["Ru", "6c", 0, 0, 0.3527]]}}, "notes_on_the_results": {"notes": ["In its magnetic order, a distortion shifts atoms by up to 0.02 Å, which is averaged out in the structure that is given."]}, "run_times": {"relaxation_and_ground_state": ["The learned potential PET-OMat, first guess at the structure, which DFT may not use (13 atoms): 12 s on 4 vCPUs (AMD EPYC).", "r²SCAN single point, 23 runs: from 10 s (13 atoms, 338 k-points, light settings) to 3.9 min (26 atoms, 169 k-points, spin-polarised, light settings) on 4 vCPUs, summing to 17 min.", "r²SCAN single point, 9 runs (spin-polarised): from 8 s (13 atoms, 338 k-points, light settings) to 66 s (13 atoms, 578 k-points) on 16 vCPUs, summing to 4.0 min.", "r²SCAN relaxation, 8 runs: from 38 s (13 atoms, 256 k-points, 6 steps) to 4.7 min (13 atoms, 256 k-points, spin-polarised, 9 steps) on 4 vCPUs (Intel Xeon), summing to 14 min.", "r²SCAN relaxation (13 atoms, 256 k-points, spin-polarised, 7 steps): 33 s on 16 vCPUs (AMD EPYC).", "r²SCAN single point, 2 runs (13 atoms, spin-polarised): 50 s (256 k-points, light settings) and 60 s (64 k-points) on 4 vCPUs (AMD EPYC 9R45).", "r²SCAN single point with band energies (13 atoms, 578 k-points, bands at 378 k-points, spin-polarised): 7 s on one H100 GPU.", "Together these used 3.4 vCPU-hours and 7 s of an H100."]}}